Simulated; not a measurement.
{"formula": "RbTl3Cl4", "space_group": "Cmmm", "property": "refractive index and optical absorption", "method": {"name": "r²SCAN with spin–orbit coupling, by independent particles, with the shift that would give HSE06's gap without the coupling, and without excitons, local fields or phonons", "program": "dft", "known_error": "In our tests it missed 15 measured gaps of compounds of Tl, Pb or Bi by 0.4 eV on average, mostly too low, and eight refractive indices were 4% too high."}, "notes": ["Each transition is smeared by 0.1 eV, which limits how well an onset is placed.", "In our tests on five halides of Tl or Pb, HSE06's gap with the coupling was 0.4 to 1.0 eV narrower than the measured one.", "The remaining notes are on the crystal's structure and ground state.", "Without spin–orbit coupling, the gap in r²SCAN+rVV10 of a halide of Tl or Pb is typically about 10% too narrow.", "With spin–orbit coupling a gap in r²SCAN+rVV10 is usually too narrow, so it needn't be nearer the real one than the gap without."], "values": {"refractive_index_at_long_wavelengths": 1.97, "electronic_permittivity": 3.88, "refractive_index_at_589_nm": 2.05, "birefringence_at_long_wavelengths": 0.003, "birefringence_at_589_nm": 0.003, "abbe_number": 15, "onset_of_direct_absorption_at_1_per_μm_eV": 3.14, "onset_above_band_gap_eV": 0.04, "onset_of_direct_absorption_at_10_per_μm_eV": 4.06, "direct_absorption_at_589_nm_per_μm": 0, "efficiency_of_an_ideal_solar_cell_0.5_μm_thick_by_direct_absorption_percent": 3.1}, "structure": {"cell": {"a": 9.059, "b": 12.809, "c": 4.532}, "sites": [["Rb", "2a", 0, 0, 0], ["Tl", "2b", 0.5, 0, 0], ["Tl", "4f", 0.25, 0.25, 0.5], ["Cl", "4h", 0.2524, 0, 0.5], ["Cl", "4i", 0, 0.2509, 0]], "relaxed_in": "r²SCAN+rVV10", "starting_structure": "a calculated one from the Alexandria database"}, "ground_state": {"method": "r²SCAN+rVV10", "program": "dft", "energy_above_hull_meV_per_atom": 31, "magnetic_order": "none"}, "notes_on_the_results": {"notes": ["Every transition is moved up by 0.44 eV, which without the coupling would make the least direct gap 3.41 eV, as in HSE06. The coupling narrows r²SCAN's least direct gap by 0.32 eV, to 2.65 eV, which the shift makes 3.09 eV. It narrows r²SCAN's band gap by 0.32 eV, and the same change turns the 3.41 eV in HSE06 into 3.09 eV.", "Some polarisation reaches 1 per μm at 3.12 eV, and at 3.20 eV all of them do, a spread of 0.08 eV. By axis, it is first reached at 3.12 eV along a, 3.20 eV along b and 3.12 eV along c.", "Up to 10 eV, the mean ε₂, smoothed by 0.1 eV, has peaks of 6.3 at 6.0 eV, 4.9 at 7.2 eV and 3.7 at 8.4 eV.", "Sunlight (AM1.5G) offers 1.4 mA/cm² above the band gap of 3.09 eV, of which a film 500 nm thick on a mirror, with no reflection at its front, absorbs 1.2. With only the radiative loss of a perfect absorber with that gap, a film's efficiency would be 3.1%.", "Without the coupling, by the same functional and shift, absorption would reach 1 per μm at 3.48 eV, which is 0.07 eV above its band gap of 3.41 eV; the spread between polarisations would be 0.36 eV; the index at 589 nm would be 2.01; the Abbe number would be 18.3; a film's efficiency would be 1.3%."]}, "run_times": {"this_property": ["r²SCAN single point, 2 runs (8 atoms): 3 s (32 k-points) and 10 s (128 k-points) on 4 vCPUs.", "r²SCAN single point with band energies, 2 runs (8 atoms, 32 k-points): 9 s (bands at 17 k-points) and 12 s (bands at 63 k-points) on 4 vCPUs (Intel Xeon).", "HSE06 single point with band energies (8 atoms, 45 k-points, bands at 4 k-points): 8 s on 16 vCPUs (AMD EPYC).", "r²SCAN+SOC single point with band energies (8 atoms, 32 k-points, with a search for the band edges over many further k-points): 9 s on 16 vCPUs (AMD EPYC).", "r²SCAN+SOC single point with independent-particle optics (8 atoms, 54 k-points, 3,456-point k-mesh for the optics, 168 bands): 10 min on 16 vCPUs (Intel Xeon).", "r²SCAN single point with independent-particle optics (8 atoms, 54 k-points, 3,456-point k-mesh for the optics, 84 bands): 50 s on 16 vCPUs (Intel Xeon).", "r²SCAN single point with independent-particle optics (8 atoms, 54 k-points, 84 bands, k·p interpolation between the k-points): 63 s on 4 vCPUs (Intel Xeon).", "Together these used 3.2 vCPU-hours."]}}